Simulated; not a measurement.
{"formula": "C14H15BrClN3O3", "space_group": "P-1", "property": "Bader charges", "method": {"name": "r²SCAN+rVV10, with Bader's analysis of the density", "program": "our DFT code", "known_error": "In our tests on over 100 crystals, our DFT code's and VASP's mean charges of an element differed by 0.01 e in the median, and by about 0.3 e at most, in perchlorates, where our DFT code's match a calculation with all the electrons."}, "notes": ["Sites are numbered by element in the order of the structure's list, and are given only where an element's atoms differ by 0.05 e or more.", "A Bader charge is not an oxidation state: in a salt it's usually smaller, and in an alloy it also counts how the atoms share the space.", "Our own script averages the atoms' charges, and gives any maximum of the density on a bond between two like atoms of a non-metal or metalloid to those atoms."], "caution": "The crystal's structure or ground state is in some doubt; see the notes after the results.", "values": {"mean_charges_e": {"C": 0.39, "H": 0.09, "O": -1.23, "N": -0.98, "Br": -0.04, "Cl": -0.21}, "charges_of_unlike_sites_e": {"C1": 0.02, "C2": 0.42, "C3": 0.05, "C4": 0.08, "C5": 0.65, "C6": 1.09, "C7": 0.01, "C8": 1.77, "C9": -0.11, "C10": 0.01, "C11": 0.04, "C12": 0.04, "C13": 1.44, "C14": -0.02, "H1": 0.17, "H2": 0.11, "H3": 0.02, "H4": 0.12, "H5": 0.09, "H6": 0.0, "H7": 0.03, "H8": 0.05, "H9": 0.0, "H10": 0.66, "H11": 0.03, "H12": 0.13, "H13": -0.02, "H14": 0.0, "H15": 0.01, "N1": -1.31, "N2": -0.87, "N3": -0.76}, "mean_basin_volumes_Å3": {"C": 8.5, "H": 6.2, "O": 17.2, "N": 11.7, "Br": 33.7, "Cl": 28.5}}, "structure": {"cell": {"a": 8.746, "b": 9.828, "c": 10.236, "alpha": 115.74, "beta": 99.17, "gamma": 104.53}, "sites": [["C", "2i", 0.0138, 0.0826, 0.2401], ["C", "2i", 0.0586, 0.2845, 0.1635], ["C", "2i", 0.1137, 0.2305, 0.2575], ["C", "2i", 0.1365, 0.0069, 0.8706], ["C", "2i", 0.1773, 0.7584, 0.0445], ["C", "2i", 0.1956, 0.9492, 0.9663], ["C", "2i", 0.2109, 0.6041, 0.9547], ["C", "2i", 0.2182, 0.936, 0.4749], ["C", "2i", 0.2822, 0.8565, 0.5565], ["C", "2i", 0.3078, 0.6152, 0.8464], ["C", "2i", 0.362, 0.4713, 0.7724], ["C", "2i", 0.4195, 0.9106, 0.6727], ["C", "2i", 0.4453, 0.9328, 0.2491], ["C", "2i", 0.4679, 0.4945, 0.674], ["H", "2i", 0.0562, 0.0372, 0.313], ["H", "2i", 0.1281, 0.3955, 0.1687], ["H", "2i", 0.0909, 0.5035, 0.8913], ["H", "2i", 0.1096, 0.7492, 0.1234], ["H", "2i", 0.2333, 0.2996, 0.344], ["H", "2i", 0.2316, 0.6239, 0.7564], ["H", "2i", 0.2532, 0.3593, 0.7048], ["H", "2i", 0.2783, 0.5811, 0.0377], ["H", "2i", 0.3981, 0.5054, 0.5827], ["H", "2i", 0.4223, 0.1278, 0.5996], ["H", "2i", 0.4178, 0.7267, 0.9079], ["H", "2i", 0.4363, 0.8295, 0.7143], ["H", "2i", 0.4342, 0.4584, 0.8617], ["H", "2i", 0.424, 0.3935, 0.2568], ["H", "2i", 0.5114, 0.3943, 0.622], ["O", "2i", 0.0857, 0.8635, 0.3739], ["O", "2i", 0.3098, 0.0845, 0.5161], ["O", "2i", 0.4274, 0.8247, 0.2867], ["N", "2i", 0.0915, 0.8045, 0.9441], ["N", "2i", 0.3284, 0.9072, 0.1298], ["N", "2i", 0.3371, 0.0138, 0.074], ["Br", "2i", 0.1376, 0.64, 0.4756], ["Cl", "2i", 0.2597, 0.1893, 0.8975]], "relaxed_in": "r²SCAN+rVV10", "starting_structure": "a measured one from the Crystallography Open Database"}, "ground_state": {"method": "r²SCAN+rVV10", "program": "our DFT code", "energy_above_hull_meV_per_atom": 312, "magnetic_order": "none"}, "notes_on_the_results": {"notes": ["The remaining notes are on the crystal's structure and ground state.", "In our tests on crystals of molecules, so narrow a gap in r²SCAN+rVV10 was typically 25 to 40% narrower than HSE06's, which may itself be too narrow."]}, "run_times": {"this_property": ["Our DFT code, r²SCAN+rVV10 single point with Bader charges (74 atoms, 60 k-points): 33 s on 16 vCPUs (AMD EPYC)."]}}